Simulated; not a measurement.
{"material": "Hf0.25Zr0.75O2 with Si on 6.25% of the cation sites, stress-free", "series": ["Fluorite oxides with 2 Si on cation sites, in a cell of 32 formula units, stress-free: the host changes", "Hf0.25Zr0.75O2 with n Si on cation sites, in a cell of 32 formula units, stress-free: the number n changes", "Hf0.25Zr0.75O2 with 2 X on cation sites, in a cell of 32 formula units, stress-free: the element X changes"], "method": "Plane-wave PAW DFT in our DFT code, with static nuclei, in a neutral periodic cell of 32 formula units, Zr23Hf7Si2O64. Structures were searched with the learned potential PET-MAD, which also proposed the steps, and relaxed on r²SCAN+rVV10's forces at the k-point (¼, ¼, ¼). Values in r²SCAN, PBEsol and LDA are each relaxed again in that functional, on its own lattice, and HSE06's are single points on the r²SCAN+rVV10 structures. Energies, gaps and charges are taken on four k-points that include Γ, after a search for lower electronic states, which also tries spin in the main method, and in the others if the gap is narrow. A gap is between the last filled and the first empty level there, a defect's included. The smooth cutoff is centred at 570 eV, or 510 eV in HSE06. The cell's edges are free and its angles held. The polar phase's long axis is a, its polar and spacer layers alternate along b, and its polar axis is c. Space groups are those of the pure oxides. The starting state was tested for a plateau by relaxing its atoms further, towards 0.001 eV/Å, and then its cell if they moved, and any fall of over 0.5 meV per formula unit was kept. The reversed states and any minimum on a route weren't tested so. The cations are in one fixed quasi-random arrangement. Coordinations are Hoppe's effective ones, with their weighted bond lengths. The dopants' and vacancies' sites aren't searched again in the reversed state, so it can differ in energy. Uniform reversal is a climbing elastic band on which the rows of anions along c are held in step, as is the ions' net shift along a and b. The atoms are otherwise free. A barrier is its top over the starting state. That top wasn't tested for a second unstable direction, so a lower way may lie beside it. The polarisation is half the charge that a reversal moves along c, by Berry phases. Those phases, and the images' and the reversed state's energies, are at (¼, ¼, ¼). The steepest slope is the field along c at which the band's own path would run downhill throughout. Nothing is relaxed in a field, so it only estimates the intrinsic coercive field. Real films switch by nuclei and moving walls, at lower fields. The free path holds no atoms, and its barrier depends on the cell's size. It was searched with PET-MAD, on which its way between the saddles rests. The other methods have only the saddle that is highest in the main one.", "known_errors": ["The checks against measurements give mean differences, for r²SCAN+rVV10 unless another method is named. Our marks were set beforehand. A value's is in brackets, and changes between compositions or stresses have to be within 50% of their size, with 80% going the right way.", "The polarisation by the tetragonal route, against spontaneous ones inferred from Y-doped HfO2 films: 12% off on 3 values (mark 20%). This met our marks.", "That polarisation, against √3 times the remanent one of (111) HfO2 films with Ce, Y or Zr: 2.1 times as large on 5 values (mark 20%); the changes are 46% off; 2 of 2 go the right way. This missed our marks. A remanent value counts only the part of a film that is polar and switches.", "The steepest slope of a uniform reversal's energy against its polarisation, on the route where it's least, against the coercive fields along c of (111) HfO2 films with Ce, Y or Zr: 7.7 times as large on 5 values (mark 50%). This missed our marks. Films switch by nuclei and moving walls.", "Barriers have no measured values. Other dopants weren't checked, nor the effects of vacancies or strain.", "VASP's r²SCAN+rVV10 differs by 4% on 22 barriers (of 74 meV per formula unit on average).", "In undoped crystals, on 24 barriers (of 106 meV per formula unit on average), the differences from the RPA are 5% for r²SCAN+rVV10, 7% for r²SCAN, 5% for PBEsol, 9% for LDA and 12% for HSE06.", "The free path is searched twice, the second time harder, and the lower sound one is kept. ", "Our DFT code warns that the Berry phases' mesh is coarse, but 2×2×4 k-points changed 15 polarisations by 0.3% at most.", "Another quasi-random arrangement of the dopants changed 48 uniform barriers by 11% on average, and 37 meV per formula unit at most."], "doubts": ["Some of these results are doubtful; see the notes after them."], "starting_state": {"r²SCAN+rVV10": {"a_b_c_A": [5.295, 5.021, 5.047], "volume_per_cation_site_A3": 33.54, "by_element": {"Si": {"coordination": 5.2, "bond_A": 1.793, "bader_charge_e": 3.3}, "Zr": {"coordination": 6.4, "bond_A": 2.131, "bader_charge_e": 2.69}, "Hf": {"coordination": 6.3, "bond_A": 2.109, "bader_charge_e": 2.73}, "O": {"coordination": 3.1, "bond_A": 2.087, "bader_charge_e": -1.37}}, "mean_anion_shifts_from_fluorite_A": {"tetragonal_along_a": 0.395, "polar_along_c": 0.212, "antipolar_along_c": 0.253}}, "gap_eV": {"r²SCAN+rVV10": 4.42, "HSE06": 5.56}}, "uniform_reversal": {"by the tetragonal structure": {"motion": "The threefold oxygens go back through their fluorite sites, and the same layers end polar.", "barrier_meV_per_formula_unit": {"r²SCAN+rVV10": 17.7, "r²SCAN": 15.6, "PBEsol": 21.3, "LDA": 23.5, "HSE06": 15.4}, "polarisation_uC_per_cm2": {"r²SCAN+rVV10": 40.0, "r²SCAN": 37.4, "PBEsol": 41.7, "LDA": 44.8}, "steepest_slope_as_a_field_there_and_back_MV_per_cm": {"r²SCAN+rVV10": [11.5, 10.1], "r²SCAN": [10.7, 9.3], "PBEsol": [10.7, 8.8], "LDA": [13.2, 11.1]}, "reversed_state's_energy_meV_per_formula_unit": {"r²SCAN+rVV10": 14.7, "r²SCAN": 13.8, "PBEsol": 14.8, "LDA": 16.2}, "r²SCAN+rVV10": {"tetragonal_minimum": "yes", "note": "A structure on the way lies below both polar states, so they're only metastable against it.", "anions'_mean_travel_against_the_cations_A": 0.433, "effective_charge_of_an_anion_over_that_travel_e": -1.94, "images": {"charge_switched_uC_per_cm2": [0.0, 3.9, 6.9, 14.9, 22.9, 30.4, 37.2, 45.4, 53.4, 60.6, 66.7, 72.9, 80.0], "energy_meV_per_formula_unit": [0.0, 3.0, 5.2, 0.0, -13.3, -28.8, -35.6, -28.8, -11.5, 4.4, 13.6, 17.9, 14.7], "largest_force_left_eV_per_A": 0.03}}, "top": {"r²SCAN+rVV10": {"a_b_c_A": [5.298, 5.047, 5.044], "volume_per_cation_site_A3": 33.72, "by_element": {"Si": {"coordination": 4.1, "bond_A": 1.728, "bader_charge_e": 3.29}, "Zr": {"coordination": 6.2, "bond_A": 2.123, "bader_charge_e": 2.69}, "Hf": {"coordination": 6.4, "bond_A": 2.115, "bader_charge_e": 2.73}, "O": {"coordination": 2.9, "bond_A": 2.073, "bader_charge_e": -1.37}}, "mean_anion_shifts_from_fluorite_A": {"tetragonal_along_a": 0.388, "polar_along_c": -0.183, "antipolar_along_c": -0.197}}, "gap_eV": {"r²SCAN+rVV10": 4.41, "HSE06": 5.56}}}, "with the layers changing roles": {"motion": "The spacer layers turn polar as the polar ones turn into spacers. Halfway is the Pbcn structure, or the tetragonal one where the antipolar shift vanishes.", "barrier_meV_per_formula_unit": {"r²SCAN+rVV10": 14.4, "r²SCAN": 13.8, "PBEsol": 18.6, "LDA": 17.7, "HSE06": 13.9}, "polarisation_uC_per_cm2": {"r²SCAN+rVV10": 39.5, "r²SCAN": 36.9, "PBEsol": 41.0, "LDA": 43.7}, "steepest_slope_as_a_field_there_and_back_MV_per_cm": {"PBEsol": [7.1, 11.8], "LDA": [6.8, 10.3]}, "reversed_state's_energy_meV_per_formula_unit": {"r²SCAN+rVV10": -4.0, "r²SCAN": -6.5, "PBEsol": -1.2, "LDA": 1.1}, "no_field": "In r²SCAN+rVV10 and r²SCAN the band takes another way, or is too irregular for one.", "antipolar_shift_near_halfway_A": {"r²SCAN+rVV10": 0.03, "r²SCAN": 0.04, "PBEsol": 0.03, "LDA": 0.02}, "r²SCAN+rVV10": {"note": "A structure on the way lies below both polar states, so they're only metastable against it.", "anions'_mean_travel_against_the_cations_A": 0.426, "effective_charge_of_an_anion_over_that_travel_e": -1.94, "images": {"charge_switched_uC_per_cm2": [0.0, 7.0, 15.0, 11.5, 14.8, 24.3, 33.0, 43.3, 51.8, 62.7, 67.5, 73.4, 78.9], "energy_meV_per_formula_unit": [0.0, 8.1, 14.3, 11.8, 12.4, 3.4, -7.2, -4.1, 7.4, 14.4, 14.1, 5.5, -4.0], "largest_force_left_eV_per_A": 0.07}}, "top": {"r²SCAN+rVV10": {"a_b_c_A": [5.278, 5.051, 5.045], "volume_per_cation_site_A3": 33.62, "by_element": {"Si": {"coordination": 4.5, "bond_A": 1.742, "bader_charge_e": 3.29}, "Zr": {"coordination": 6.2, "bond_A": 2.124, "bader_charge_e": 2.69}, "Hf": {"coordination": 6.1, "bond_A": 2.106, "bader_charge_e": 2.73}, "O": {"coordination": 2.9, "bond_A": 2.074, "bader_charge_e": -1.37}}, "mean_anion_shifts_from_fluorite_A": {"tetragonal_along_a": 0.366, "polar_along_c": -0.125, "antipolar_along_c": 0.146}}, "gap_eV": {"r²SCAN+rVV10": 4.63, "HSE06": 5.79}}}, "across the cation planes": {"motion": "The threefold oxygens go on through a plane of cations, by the Pbcm structure. That moves charge the opposite way to the other two routes.", "barrier_meV_per_formula_unit": {"r²SCAN+rVV10": 167.1, "r²SCAN": 175.7, "PBEsol": 170.2, "LDA": 170.5, "HSE06": 192.9}, "polarisation_uC_per_cm2": {"r²SCAN+rVV10": 82.1, "r²SCAN": 84.0, "PBEsol": 80.8, "LDA": 80.1}, "steepest_slope_as_a_field_there_and_back_MV_per_cm": {"r²SCAN+rVV10": [18.7, 18.2], "r²SCAN": [18.7, 18.2], "PBEsol": [19.2, 18.7], "LDA": [19.8, 19.6]}, "reversed_state's_energy_meV_per_formula_unit": {"r²SCAN+rVV10": -0.7, "r²SCAN": -1.2, "PBEsol": -0.6, "LDA": 0.1}, "r²SCAN+rVV10": {"anions'_mean_travel_against_the_cations_A": 0.845, "effective_charge_of_an_anion_over_that_travel_e": -2.03, "images": {"charge_switched_uC_per_cm2": [0.0, 9.5, 21.6, 34.3, 48.6, 64.7, 81.8, 100.0, 116.2, 130.4, 142.8, 154.6, 164.2], "energy_meV_per_formula_unit": [0.0, 9.5, 47.2, 91.6, 128.9, 156.1, 167.1, 154.7, 125.5, 86.4, 44.1, 8.6, -0.7], "largest_force_left_eV_per_A": 0.04}}, "top": {"r²SCAN+rVV10": {"a_b_c_A": [5.299, 4.944, 5.037], "volume_per_cation_site_A3": 32.99, "by_element": {"Si": {"coordination": 3.9, "bond_A": 1.67, "bader_charge_e": 3.28}, "Zr": {"coordination": 6.1, "bond_A": 2.125, "bader_charge_e": 2.67}, "Hf": {"coordination": 6.1, "bond_A": 2.116, "bader_charge_e": 2.72}, "O": {"coordination": 2.8, "bond_A": 2.055, "bader_charge_e": -1.36}}, "mean_anion_shifts_from_fluorite_A": {"tetragonal_along_a": 0.374, "polar_along_c": 0.631, "antipolar_along_c": 0.631}}, "gap_eV": {"r²SCAN+rVV10": 4.43, "HSE06": 5.47}}}}, "easiest_uniform_route": {"r²SCAN+rVV10": "with the layers changing roles", "r²SCAN": "with the layers changing roles or by the tetragonal structure (within 2 meV)", "PBEsol": "with the layers changing roles", "LDA": "with the layers changing roles", "HSE06": "with the layers changing roles or by the tetragonal structure (within 2 meV)"}, "lowest_free_path_found": {"search": "PET-MAD relaxed 14 paths, towards 3 reversed states. The one that was kept, by its r²SCAN+rVV10 top, began as the route with the layers changing roles, taken as a moving front. It has 4 high summits in PET-MAD, of which r²SCAN+rVV10 refined 2.", "barrier_meV_per_formula_unit": {"r²SCAN+rVV10": 2.8, "r²SCAN": 1.9, "PBEsol": 4.5, "LDA": 6.0, "HSE06": 1.3}, "PET-MAD": {"deepest_well_on_the_way_under_both_polar_states_meV_per_formula_unit": 26}, "r²SCAN+rVV10": {"barrier_eV_per_cell": 0.09, "barrier_over_the_lowest_uniform_one": 0.19, "rows_of_oxygen_at_the_top": {"under a fifth of the way": 0, "on their way": 1, "over four fifths of the way": 15}}, "top": {"r²SCAN+rVV10": {"a_b_c_A": [5.297, 5.027, 5.049], "volume_per_cation_site_A3": 33.61, "by_element": {"Si": {"coordination": 4.9, "bond_A": 1.766, "bader_charge_e": 3.3}, "Zr": {"coordination": 6.3, "bond_A": 2.129, "bader_charge_e": 2.69}, "Hf": {"coordination": 6.2, "bond_A": 2.109, "bader_charge_e": 2.73}, "O": {"coordination": 3.0, "bond_A": 2.081, "bader_charge_e": -1.37}}, "mean_anion_shifts_from_fluorite_A": {"tetragonal_along_a": 0.393, "polar_along_c": -0.194, "antipolar_along_c": 0.232}}, "gap_eV": {"r²SCAN+rVV10": 4.42, "HSE06": 5.55}}}, "changes": {"from": "Hf0.25Zr0.75O2, stress-free", "the barrier to uniform reversal by the tetragonal structure, in meV per formula unit": {"r²SCAN+rVV10": -33.9, "r²SCAN": -34.9, "PBEsol": -28.6, "LDA": -23.8, "HSE06": -34.4, "methods_agree_on_the_sign": "yes"}, "the barrier to uniform reversal with the layers changing roles, in meV per formula unit": "Not compared, as the two cases' bands pass by different structures halfway.", "the barrier to uniform reversal across the cation planes, in meV per formula unit": {"r²SCAN+rVV10": 28.5, "r²SCAN": 23.7, "PBEsol": 26.6, "LDA": 31.0, "HSE06": 20.3, "methods_agree_on_the_sign": "yes"}, "the barrier on the lowest free path found, in meV per formula unit": {"r²SCAN+rVV10": -48.3, "r²SCAN": -48.2, "PBEsol": -44.8, "LDA": -39.7, "HSE06": -48.1, "methods_agree_on_the_sign": "yes", "note": "The two paths lead to different reversed states, by different routes, which the methods can rank differently. The two paths differ in kind, as only one has its rows in step at its top."}, "the polarisation that reverses by the tetragonal structure, in μC/cm²": {"r²SCAN+rVV10": -13.7, "r²SCAN": -14.4, "PBEsol": -12.7, "LDA": -11.7, "methods_agree_on_the_sign": "yes"}, "the polarisation that reverses across the cation planes, in μC/cm²": {"r²SCAN+rVV10": 15.2, "r²SCAN": 15.8, "PBEsol": 14.2, "LDA": 13.7, "methods_agree_on_the_sign": "yes"}}, "r²SCAN+rVV10_structure_at_the_top_with_the_layers_changing_roles": {"cell_A": [[10.556, 0.0, 0.0], [0.0, 10.102, 0.0], [0.0, 0.0, 10.09]], "fractional_positions": {"Si": "0.0241 0.0065 0.0178; 0.2503 0.5057 0.2652", "Zr": "0.0183 0.0001 0.5294; 0.9796 0.2388 0.2577; 0.0088 0.4906 0.0285; 0.0104 0.5118 0.5174; 0.9821 0.7631 0.2735; 0.9929 0.7699 0.7928; 0.2354 0.0024 0.2658; 0.2431 0.9961 0.7734; 0.2551 0.2633 0.0299; 0.2575 0.2629 0.5097; 0.2384 0.4938 0.7705; 0.2565 0.7445 0.0200; 0.5002 0.0001 0.0222; 0.5030 0.9904 0.5234; 0.5144 0.4915 0.5236; 0.4918 0.7466 0.2730; 0.4879 0.7536 0.7685; 0.7331 0.9901 0.2757; 0.7673 0.2564 0.5259; 0.7487 0.4961 0.2730; 0.7446 0.5001 0.7760; 0.7490 0.7564 0.0231; 0.7671 0.7604 0.5351", "Hf": "0.9912 0.2576 0.7726; 0.2519 0.7470 0.5091; 0.4973 0.2493 0.2757; 0.4824 0.2592 0.7722; 0.5110 0.4984 0.0246; 0.7342 0.0049 0.7720; 0.7500 0.2484 0.0147", "O": "0.1591 0.1003 0.1049; 0.0917 0.1319 0.3799; 0.1709 0.1121 0.6258; 0.0667 0.0984 0.8786; 0.0979 0.3487 0.1399; 0.1780 0.4110 0.3801; 0.1053 0.3653 0.6390; 0.1418 0.3621 0.8933; 0.1745 0.5948 0.1460; 0.0881 0.6482 0.3934; 0.1728 0.6040 0.6205; 0.0924 0.6164 0.8882; 0.0739 0.8860 0.1403; 0.1470 0.8848 0.3998; 0.1085 0.8633 0.6530; 0.1496 0.8718 0.9064; 0.4093 0.1523 0.1195; 0.3356 0.1350 0.3686; 0.4188 0.1425 0.6200; 0.3285 0.1465 0.8722; 0.3408 0.4074 0.1623; 0.4153 0.3629 0.4072; 0.3563 0.3856 0.6441; 0.3917 0.3879 0.8996; 0.4223 0.6526 0.1075; 0.3298 0.6176 0.3543; 0.4193 0.6444 0.6098; 0.3350 0.6410 0.8664; 0.3406 0.8850 0.1433; 0.3930 0.8666 0.3974; 0.3524 0.8815 0.6431; 0.3955 0.8836 0.8941; 0.6626 0.1057 0.1182; 0.5770 0.0940 0.3647; 0.6716 0.1002 0.6086; 0.5796 0.1141 0.8689; 0.5983 0.3638 0.1477; 0.6582 0.3594 0.3960; 0.6097 0.3611 0.6528; 0.6427 0.3718 0.9019; 0.6668 0.6035 0.1210; 0.5837 0.5946 0.3636; 0.6705 0.6070 0.6212; 0.5870 0.6129 0.8737; 0.5900 0.8678 0.1458; 0.6443 0.8526 0.3992; 0.6076 0.8657 0.6496; 0.6464 0.8740 0.8983; 0.9208 0.1078 0.1016; 0.8296 0.1419 0.3609; 0.9240 0.1499 0.6137; 0.8231 0.1608 0.8499; 0.8480 0.3639 0.1428; 0.9121 0.3813 0.3898; 0.8588 0.3909 0.6458; 0.8959 0.3920 0.8945; 0.9149 0.6217 0.1372; 0.8385 0.6349 0.3866; 0.9235 0.6503 0.6324; 0.8373 0.6542 0.8728; 0.8283 0.8531 0.1702; 0.8944 0.8899 0.4074; 0.8609 0.8920 0.6642; 0.9128 0.9038 0.9294"}}, "notes_on_the_results": {"doubts": ["Of two searches for the stress-free polar phase, before any neutral vacancy was added, the less distorted cell was kept, which lay 21% of the way to another phase or variant. The other, at 35%, was 6 meV per formula unit lower in r²SCAN+rVV10.", "In r²SCAN+rVV10 the band by the tetragonal structure passes through a structure 36 meV per formula unit below both polar states. The barrier that is given counts from the start, and the climb out of that structure is larger.", "In PET-MAD the free path passes through a structure 26 meV per formula unit below both polar states. The barrier that is given counts from the start, and the climb out of that structure is larger."]}, "run_times": ["tighter r²SCAN+rVV10 relaxations of the phases in our DFT code, 12 runs (96 atoms): 55 to 112 s each on 8 vCPUs (AMD EPYC 9755, Intel Xeon 6975P-C).", "one route's r²SCAN+rVV10 relaxations and elastic bands in our DFT code, with starts and steps from PET-MAD, 4 runs (96 atoms): 608 to 1,748 s each on 8 vCPUs (AMD EPYC 9755).", "a search for paths with PET-MAD, and its r²SCAN+rVV10 saddles in our DFT code, 2 runs (96 atoms): 1,107 to 1,769 s each on 16 vCPUs (AMD EPYC 9755, Intel Xeon Platinum 8375C).", "r²SCAN+rVV10 single points in our DFT code, with a search for lower electronic states and Bader charges (96 atoms): 2,103 s on 8 vCPUs (AMD EPYC 9755).", "the phases, bands and saddle relaxed again in r²SCAN, in our DFT code, with steps from PET-MAD (96 atoms): 2,643 s on 8 vCPUs (AMD EPYC 9755).", "tighter r²SCAN relaxations of the phases in our DFT code (96 atoms): 201 s on 8 vCPUs (AMD EPYC 9755).", "r²SCAN single points in our DFT code, with a search for lower electronic states (96 atoms): 899 s on 8 vCPUs (AMD EPYC 9755).", "the phases, bands and saddle relaxed again in PBEsol, in our DFT code, with steps from PET-MAD (96 atoms): 2,292 s on 8 vCPUs (AMD EPYC 9755).", "tighter PBEsol relaxations of the phases in our DFT code (96 atoms): 206 s on 8 vCPUs (AMD EPYC 9755).", "PBEsol single points in our DFT code, with a search for lower electronic states (96 atoms): 154 s on 8 vCPUs (AMD EPYC 9755).", "the phases, bands and saddle relaxed again in LDA, in our DFT code, with steps from PET-MAD (96 atoms): 2,420 s on 8 vCPUs (AMD EPYC 9755).", "tighter LDA relaxations of the phases in our DFT code (96 atoms): 172 s on 8 vCPUs (AMD EPYC 9755).", "LDA single points in our DFT code, with a search for lower electronic states (96 atoms): 159 s on 8 vCPUs (AMD EPYC 9755).", "HSE06 single points in our DFT code, with a search for lower electronic states (96 atoms): 60 s on one H100.", "r²SCAN+rVV10 single points in our DFT code, with a search for lower electronic states and Berry phases (96 atoms): 2,682 s on 8 vCPUs (AMD EPYC 9755).", "r²SCAN single points in our DFT code, with a search for lower electronic states and Berry phases (96 atoms): 2,424 s on 8 vCPUs (AMD EPYC 9755).", "PBEsol single points in our DFT code, with a search for lower electronic states and Berry phases (96 atoms): 600 s on 8 vCPUs (AMD EPYC 9755).", "LDA single points in our DFT code, with a search for lower electronic states and Berry phases (96 atoms): 548 s on 8 vCPUs (AMD EPYC 9755).", "r²SCAN+rVV10 single points in our DFT code, with a search for lower electronic states, 2 runs (96 atoms): 226 to 227 s each on 8 vCPUs (AMD EPYC 9755)."]}